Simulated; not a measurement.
{"material": "monolayer HfSe₂ on Zn(0001)", "family": "contacts to monolayer semiconductors", "design": {"channel": "HfSe2", "contact": "Zn", "face": null}, "system": "monolayer HfSe₂ on Zn(0001)", "channel": "HfSe₂", "contact": "Zn", "contact_structure": "hcp", "contact_face": "(0001)", "method": "One unstrained sheet on a slab of the contact, relaxed in r²SCAN+rVV10 by our DFT code, with 0.1 eV of Gaussian smearing, from a structure that the learned potential PET-MAD had chosen and relaxed. The free sheet's HSE06 band edges, with spin–orbit shifts from r²SCAN in VASP, are placed by the electrostatic potential at the sheet's innermost atoms. The values are the cells' weighted mean.", "check_against_measurements": {"summary": "Against published spectra of 18 monolayers on clean conductors (such as those of Bruix et al.), hole barriers were 0.20 eV off (root mean square, and 0.64 at worst), and the change from one channel to another 0.13 eV off, while three monolayer transistors' electron barriers (Xing et al. and Liu et al.) were 0.16 to 0.63 eV under the calculated ones. The change from one contact to another is much less sure: in those spectra it was 0.23 eV off, no better than predicting no change (0.20), and in devices, mostly of thicker flakes that were calculated as one sheet, it was 0.34 eV off against 0.42, a gain that rests on one laboratory's series, with only 5 of 14 large calculated changes measured at half their size or more. One more measured contact gave no result, as its relaxation didn't settle. A later comparison, with one spectrum each of MoSSe, WSSe, PtTe₂, phosphorene, arsenene and PbI₂ (such as that of Sakano et al.), was worse: their hole barriers were 0.38 eV off (0.73 for phosphorene), and a change of channel 0.41 eV, against 0.73 for predicting none. Beyond those, only the dichalcogenides of Mo and W, PtSe₂, InSe and GaSe were compared. The other properties, the metallic compounds and most of the other contacts weren't.", "properties": {"electron barrier": {"bar": "missed, with an error of 0.23 eV in a change of contact in spectra, against 0.20 for predicting no change, though it met the bar in devices and, over all the spectra, for a change of channel", "least_change_taken_as_resolved": "0.45 eV"}, "hole barrier": {"bar": "missed, with an error of 0.23 eV in a change of contact in spectra, against 0.20 for predicting no change, though it met the bar in devices and, over all the spectra, for a change of channel", "least_change_taken_as_resolved": "0.45 eV"}}, "failed": {"a barrier's change between two contacts, against spectra": "an error in a change of 0.23 eV, against a bar of 0.40 and 0.20 for predicting no change, though it beat that against devices"}}, "limits": "This is an ideal, clean and static contact to an undoped sheet, unlike a metal that is evaporated straight onto one. The free sheet's edges are moved rigidly, which leaves out the contact's screening of the gap and the mixing of their states. Barriers read from transistors can be far lower. Only pure Fe, Co and Ni have spin, and no charge density wave is looked for, though a contact's free top layer can relax into one. The sheet can shift one thin slab's work function by up to about 0.3 eV.", "caution": "Some of these results are doubtful; see the notes after them.", "definitions": "The electron barrier is the sheet's conduction edge less the Fermi level, and the hole barrier the Fermi level less its valence edge. The spacing is between the two facing planes of atoms. The work of separation parts the two without letting either relax.", "free_sheet": {"structure": "1T", "lattice_A": [3.754, 3.754], "ionisation_energy_eV": 5.908, "electron_affinity_eV": 4.772}, "values": {"electron_barrier_eV": 0.207, "hole_barrier_eV": 0.929, "work_function_of_slab_underside_eV": 4.228, "vacuum_level_change_on_adding_sheet_eV": 0.657, "rigid_work_of_separation_J_per_m2": 0.527, "spacing_between_outer_planes_A": 3.032}, "cells": [{"contact_thickness": "4 planes", "contact_strains": [-0.0106, -0.0106], "area_A2": 109.87, "weight": 0.5, "values": {"electron_barrier_eV": 0.214, "hole_barrier_eV": 0.922, "work_function_of_slab_underside_eV": 4.266, "vacuum_level_change_on_adding_sheet_eV": 0.634, "rigid_work_of_separation_J_per_m2": 0.522, "spacing_between_outer_planes_A": 3.039}, "largest_force_eV_per_A": 0.014, "structure_from_learned_potential": {"cell_A": [[11.263, 0.0, 0.0], [-5.632, 9.754, 0.0], [0.0, 0.0, 27.669]], "symbols": ["Hf", "Se", "Se", "Hf", "Se", "Se", "Hf", "Se", "Se", "Hf", "Se", "Se", "Hf", "Se", "Se", "Hf", "Se", "Se", "Hf", "Se", "Se", "Hf", "Se", "Se", "Hf", "Se", "Se", "Zn", "Zn", "Zn", "Zn", "Zn", "Zn", "Zn", "Zn", "Zn", "Zn", "Zn", "Zn", "Zn", "Zn", "Zn", "Zn", "Zn", "Zn", "Zn", "Zn", "Zn", "Zn", "Zn", "Zn", "Zn", "Zn", "Zn", "Zn", "Zn", "Zn", "Zn", "Zn", "Zn", "Zn", "Zn", "Zn", "Zn", "Zn", "Zn", "Zn", "Zn", "Zn", "Zn", "Zn", "Zn", "Zn", "Zn", "Zn", "Zn", "Zn", "Zn", "Zn", "Zn", "Zn", "Zn", "Zn", "Zn", "Zn", "Zn", "Zn", "Zn", "Zn", "Zn", "Zn", "Zn", "Zn", "Zn", "Zn", "Zn", "Zn", "Zn", "Zn", "Zn", "Zn", "Zn", "Zn"], "positions_A": [[3.892, 6.321, 19.102], [3.9, 8.504, 20.633], [5.779, 7.411, 17.517], [2.0, 9.58, 19.106], [2.019, 11.749, 20.656], [3.872, 10.674, 17.518], [0.146, 12.838, 19.107], [0.15, 15.014, 20.645], [2.027, 13.919, 17.521], [7.666, 6.331, 19.096], [7.643, 8.511, 20.628], [9.547, 7.429, 17.524], [5.764, 9.594, 19.085], [5.772, 11.747, 20.647], [7.648, 10.694, 17.519], [3.891, 12.845, 19.113], [3.891, 15.009, 20.665], [5.768, 13.929, 17.535], [11.404, 6.332, 19.122], [11.397, 8.508, 20.663], [13.274, 7.403, 17.527], [9.534, 9.601, 19.104], [9.527, 11.761, 20.655], [11.403, 10.674, 17.521], [7.648, 12.856, 19.114], [7.657, 15.014, 20.669], [9.53, 13.914, 17.524], [-3.279, 8.726, 14.315], [-2.986, 6.16, 14.34], [-0.91, 7.701, 14.699], [1.178, 9.246, 14.365], [-0.594, 5.146, 14.484], [1.482, 6.683, 14.683], [3.56, 8.225, 14.323], [-0.305, 2.556, 14.356], [1.78, 4.097, 14.372], [3.845, 5.664, 14.366], [5.918, 7.198, 14.813], [-0.002, -0.001, 14.306], [2.054, 1.522, 14.81], [4.132, 3.078, 14.57], [6.21, 4.634, 14.384], [4.427, 0.511, 14.396], [6.521, 2.05, 14.435], [8.592, 3.591, 14.555], [8.9, 1.016, 14.789], [-1.778, 8.899, 11.923], [-1.482, 6.332, 11.923], [0.593, 7.872, 11.923], [2.668, 9.412, 11.923], [0.889, 5.305, 11.923], [2.964, 6.845, 11.923], [5.039, 8.385, 11.923], [1.186, 2.738, 11.923], [3.26, 4.278, 11.923], [5.335, 5.818, 11.923], [-3.853, 7.359, 11.923], [1.482, 0.171, 11.923], [3.557, 1.711, 11.923], [5.632, 3.252, 11.923], [7.706, 4.792, 11.923], [5.928, 0.684, 11.923], [8.003, 2.225, 11.923], [-1.186, 3.765, 11.923], [10.374, 1.198, 11.923], [-3.26, 8.728, 9.482], [-2.964, 6.161, 9.482], [-0.889, 7.701, 9.482], [1.186, 9.241, 9.482], [-0.593, 5.134, 9.482], [1.482, 6.674, 9.482], [3.557, 8.214, 9.482], [-0.296, 2.567, 9.482], [1.778, 4.107, 9.482], [3.853, 5.647, 9.482], [5.928, 7.188, 9.482], [0.0, 0.0, 9.482], [2.075, 1.54, 9.482], [4.15, 3.08, 9.482], [6.224, 4.62, 9.482], [4.446, 0.513, 9.482], [6.521, 2.054, 9.482], [8.596, 3.594, 9.482], [8.892, 1.027, 9.482], [-1.778, 8.899, 7.0], [-1.482, 6.332, 7.0], [0.593, 7.872, 7.0], [2.668, 9.412, 7.0], [0.889, 5.305, 7.0], [2.964, 6.845, 7.0], [5.039, 8.385, 7.0], [1.186, 2.738, 7.0], [3.26, 4.278, 7.0], [5.335, 5.818, 7.0], [-3.853, 7.359, 7.0], [1.482, 0.171, 7.0], [3.557, 1.711, 7.0], [5.632, 3.252, 7.0], [7.706, 4.792, 7.0], [5.928, 0.684, 7.0], [8.003, 2.225, 7.0], [-1.186, 3.765, 7.0], [10.374, 1.198, 7.0]]}, "structure_after_dft": {"cell_A": [[11.263, 0.0, 0.0], [-5.632, 9.754, 0.0], [0.0, 0.0, 27.669]], "symbols": ["Hf", "Se", "Se", "Hf", "Se", "Se", "Hf", "Se", "Se", "Hf", "Se", "Se", "Hf", "Se", "Se", "Hf", "Se", "Se", "Hf", "Se", "Se", "Hf", "Se", "Se", "Hf", "Se", "Se", "Zn", "Zn", "Zn", "Zn", "Zn", "Zn", "Zn", "Zn", "Zn", "Zn", "Zn", "Zn", "Zn", "Zn", "Zn", "Zn", "Zn", "Zn", "Zn", "Zn", "Zn", "Zn", "Zn", "Zn", "Zn", "Zn", "Zn", "Zn", "Zn", "Zn", "Zn", "Zn", "Zn", "Zn", "Zn", "Zn", "Zn", "Zn", "Zn", "Zn", "Zn", "Zn", "Zn", "Zn", "Zn", "Zn", "Zn", "Zn", "Zn", "Zn", "Zn", "Zn", "Zn", "Zn", "Zn", "Zn", "Zn", "Zn", "Zn", "Zn", "Zn", "Zn", "Zn", "Zn", "Zn", "Zn", "Zn", "Zn", "Zn", "Zn", "Zn", "Zn", "Zn", "Zn", "Zn", "Zn"], "positions_A": [[3.89, 6.32, 19.059], [3.904, 8.503, 20.585], [5.78, 7.411, 17.464], [2.004, 9.584, 19.068], [2.022, 11.749, 20.618], [3.87, 10.679, 17.468], [0.144, 12.839, 19.077], [0.151, 15.019, 20.604], [2.024, 13.92, 17.481], [7.668, 6.331, 19.054], [7.642, 8.513, 20.58], [9.55, 7.43, 17.477], [5.768, 9.597, 19.038], [5.769, 11.745, 20.602], [7.654, 10.698, 17.469], [3.892, 12.853, 19.072], [3.893, 15.012, 20.625], [5.768, 13.93, 17.492], [11.408, 6.333, 19.079], [11.4, 8.507, 20.622], [13.275, 7.406, 17.48], [9.541, 9.597, 19.064], [9.524, 11.758, 20.618], [11.406, 10.679, 17.484], [7.647, 12.856, 19.077], [7.657, 15.013, 20.63], [9.531, 13.914, 17.485], [-3.271, 8.721, 14.289], [-2.976, 6.159, 14.319], [-0.9, 7.698, 14.6], [1.189, 9.241, 14.334], [-0.591, 5.135, 14.416], [1.489, 6.679, 14.582], [3.567, 8.22, 14.296], [-0.29, 2.554, 14.324], [1.784, 4.098, 14.346], [3.855, 5.656, 14.347], [5.925, 7.193, 14.761], [0.005, -0.006, 14.287], [2.069, 1.522, 14.736], [4.146, 3.073, 14.444], [6.218, 4.628, 14.342], [4.439, 0.507, 14.365], [6.53, 2.048, 14.387], [8.6, 3.588, 14.451], [8.908, 1.016, 14.72], [-1.778, 8.899, 11.914], [-1.482, 6.332, 11.914], [0.593, 7.872, 11.914], [2.668, 9.412, 11.914], [0.889, 5.305, 11.914], [2.964, 6.845, 11.914], [5.039, 8.385, 11.914], [1.186, 2.738, 11.914], [3.26, 4.278, 11.914], [5.335, 5.818, 11.914], [-3.853, 7.359, 11.914], [1.482, 0.171, 11.914], [3.557, 1.711, 11.914], [5.632, 3.252, 11.914], [7.706, 4.792, 11.914], [5.928, 0.684, 11.914], [8.003, 2.225, 11.914], [-1.186, 3.765, 11.914], [10.374, 1.198, 11.914], [-3.26, 8.728, 9.528], [-2.964, 6.161, 9.528], [-0.889, 7.701, 9.528], [1.186, 9.241, 9.528], [-0.593, 5.134, 9.528], [1.482, 6.674, 9.528], [3.557, 8.214, 9.528], [-0.296, 2.567, 9.528], [1.778, 4.107, 9.528], [3.853, 5.647, 9.528], [5.928, 7.188, 9.528], [0.0, 0.0, 9.528], [2.075, 1.54, 9.528], [4.15, 3.08, 9.528], [6.224, 4.62, 9.528], [4.446, 0.513, 9.528], [6.521, 2.054, 9.528], [8.596, 3.594, 9.528], [8.892, 1.027, 9.528], [-1.778, 8.899, 7.08], [-1.482, 6.332, 7.08], [0.593, 7.872, 7.08], [2.668, 9.412, 7.08], [0.889, 5.305, 7.08], [2.964, 6.845, 7.08], [5.039, 8.385, 7.08], [1.186, 2.738, 7.08], [3.26, 4.278, 7.08], [5.335, 5.818, 7.08], [-3.853, 7.359, 7.08], [1.482, 0.171, 7.08], [3.557, 1.711, 7.08], [5.632, 3.252, 7.08], [7.706, 4.792, 7.08], [5.928, 0.684, 7.08], [8.003, 2.225, 7.08], [-1.186, 3.765, 7.08], [10.374, 1.198, 7.08]]}}, {"contact_thickness": "5 planes", "contact_strains": [-0.0106, -0.0106], "area_A2": 109.87, "weight": 0.5, "values": {"electron_barrier_eV": 0.2, "hole_barrier_eV": 0.936, "work_function_of_slab_underside_eV": 4.191, "vacuum_level_change_on_adding_sheet_eV": 0.681, "rigid_work_of_separation_J_per_m2": 0.533, "spacing_between_outer_planes_A": 3.024}, "largest_force_eV_per_A": 0.022, "structure_from_learned_potential": {"cell_A": [[11.263, 0.0, 0.0], [-5.632, 9.754, 0.0], [0.0, 0.0, 30.166]], "symbols": ["Hf", "Se", "Se", "Hf", "Se", "Se", "Hf", "Se", "Se", "Hf", "Se", "Se", "Hf", "Se", "Se", "Hf", "Se", "Se", "Hf", "Se", "Se", "Hf", "Se", "Se", "Hf", "Se", "Se", "Zn", "Zn", "Zn", "Zn", "Zn", "Zn", "Zn", "Zn", "Zn", "Zn", "Zn", "Zn", "Zn", "Zn", "Zn", "Zn", "Zn", "Zn", "Zn", "Zn", "Zn", "Zn", "Zn", "Zn", "Zn", "Zn", "Zn", "Zn", "Zn", "Zn", "Zn", "Zn", "Zn", "Zn", "Zn", "Zn", "Zn", "Zn", "Zn", "Zn", "Zn", "Zn", "Zn", "Zn", "Zn", "Zn", "Zn", "Zn", "Zn", "Zn", "Zn", "Zn", "Zn", "Zn", "Zn", "Zn", "Zn", "Zn", "Zn", "Zn", "Zn", "Zn", "Zn", "Zn", "Zn", "Zn", "Zn", "Zn", "Zn", "Zn", "Zn", "Zn", "Zn", "Zn", "Zn", "Zn", "Zn", "Zn", "Zn", "Zn", "Zn", "Zn", "Zn", "Zn", "Zn", "Zn", "Zn", "Zn", "Zn", "Zn", "Zn", "Zn", "Zn", "Zn", "Zn"], "positions_A": [[3.898, 6.309, 21.594], [3.91, 8.49, 23.127], [5.786, 7.4, 20.011], [2.01, 9.57, 21.607], [2.027, 11.739, 23.155], [3.88, 10.663, 20.015], [0.156, 12.826, 21.604], [0.158, 15.004, 23.136], [2.038, 13.904, 20.014], [7.676, 6.318, 21.588], [7.65, 8.496, 23.123], [9.558, 7.419, 20.019], [5.774, 9.586, 21.58], [5.78, 11.736, 23.147], [7.659, 10.683, 20.015], [3.902, 12.832, 21.611], [3.898, 14.997, 23.162], [5.778, 13.916, 20.033], [11.412, 6.32, 21.622], [11.406, 8.496, 23.162], [13.28, 7.392, 20.022], [9.541, 9.59, 21.604], [9.538, 11.75, 23.156], [11.412, 10.661, 20.019], [7.657, 12.841, 21.615], [7.666, 15.002, 23.166], [9.538, 13.898, 20.018], [-3.279, 8.726, 16.83], [-2.986, 6.161, 16.852], [-0.912, 7.702, 17.218], [1.175, 9.247, 16.888], [-0.595, 5.149, 17.0], [1.482, 6.688, 17.218], [3.557, 8.227, 16.838], [-0.306, 2.56, 16.879], [1.778, 4.104, 16.898], [3.842, 5.666, 16.882], [5.916, 7.198, 17.303], [-0.003, 0.0, 16.818], [2.056, 1.525, 17.296], [4.132, 3.083, 17.101], [6.208, 4.634, 16.903], [4.428, 0.513, 16.916], [6.519, 2.053, 16.958], [8.589, 3.596, 17.088], [8.899, 1.02, 17.279], [-1.778, 8.899, 14.424], [-1.482, 6.332, 14.424], [0.593, 7.872, 14.424], [2.668, 9.412, 14.424], [0.889, 5.305, 14.424], [2.964, 6.845, 14.424], [5.039, 8.385, 14.424], [1.186, 2.738, 14.424], [3.26, 4.278, 14.424], [5.335, 5.818, 14.424], [-3.853, 7.359, 14.424], [1.482, 0.171, 14.424], [3.557, 1.711, 14.424], [5.632, 3.252, 14.424], [7.706, 4.792, 14.424], [5.928, 0.684, 14.424], [8.003, 2.225, 14.424], [-1.186, 3.765, 14.424], [10.374, 1.198, 14.424], [-3.26, 8.728, 11.957], [-2.964, 6.161, 11.957], [-0.889, 7.701, 11.957], [1.186, 9.241, 11.957], [-0.593, 5.134, 11.957], [1.482, 6.674, 11.957], [3.557, 8.214, 11.957], [-0.296, 2.567, 11.957], [1.778, 4.107, 11.957], [3.853, 5.647, 11.957], [5.928, 7.188, 11.957], [0.0, 0.0, 11.957], [2.075, 1.54, 11.957], [4.15, 3.08, 11.957], [6.224, 4.62, 11.957], [4.446, 0.513, 11.957], [6.521, 2.054, 11.957], [8.596, 3.594, 11.957], [8.892, 1.027, 11.957], [-1.778, 8.899, 9.496], [-1.482, 6.332, 9.496], [0.593, 7.872, 9.496], [2.668, 9.412, 9.496], [0.889, 5.305, 9.496], [2.964, 6.845, 9.496], [5.039, 8.385, 9.496], [1.186, 2.738, 9.496], [3.26, 4.278, 9.496], [5.335, 5.818, 9.496], [-3.853, 7.359, 9.496], [1.482, 0.171, 9.496], [3.557, 1.711, 9.496], [5.632, 3.252, 9.496], [7.706, 4.792, 9.496], [5.928, 0.684, 9.496], [8.003, 2.225, 9.496], [-1.186, 3.765, 9.496], [10.374, 1.198, 9.496], [-3.26, 8.728, 7.0], [-2.964, 6.161, 7.0], [-0.889, 7.701, 7.0], [1.186, 9.241, 7.0], [-0.593, 5.134, 7.0], [1.482, 6.674, 7.0], [3.557, 8.214, 7.0], [-0.296, 2.567, 7.0], [1.778, 4.107, 7.0], [3.853, 5.647, 7.0], [5.928, 7.188, 7.0], [0.0, 0.0, 7.0], [2.075, 1.54, 7.0], [4.15, 3.08, 7.0], [6.224, 4.62, 7.0], [4.446, 0.513, 7.0], [6.521, 2.054, 7.0], [8.596, 3.594, 7.0], [8.892, 1.027, 7.0]]}, "structure_after_dft": {"cell_A": [[11.263, 0.0, 0.0], [-5.632, 9.754, 0.0], [0.0, 0.0, 30.166]], "symbols": ["Hf", "Se", "Se", "Hf", "Se", "Se", "Hf", "Se", "Se", "Hf", "Se", "Se", "Hf", "Se", "Se", "Hf", "Se", "Se", "Hf", "Se", "Se", "Hf", "Se", "Se", "Hf", "Se", "Se", "Zn", "Zn", "Zn", "Zn", "Zn", "Zn", "Zn", "Zn", "Zn", "Zn", "Zn", "Zn", "Zn", "Zn", "Zn", "Zn", "Zn", "Zn", "Zn", "Zn", "Zn", "Zn", "Zn", "Zn", "Zn", "Zn", "Zn", "Zn", "Zn", "Zn", "Zn", "Zn", "Zn", "Zn", "Zn", "Zn", "Zn", "Zn", "Zn", "Zn", "Zn", "Zn", "Zn", "Zn", "Zn", "Zn", "Zn", "Zn", "Zn", "Zn", "Zn", "Zn", "Zn", "Zn", "Zn", "Zn", "Zn", "Zn", "Zn", "Zn", "Zn", "Zn", "Zn", "Zn", "Zn", "Zn", "Zn", "Zn", "Zn", "Zn", "Zn", "Zn", "Zn", "Zn", "Zn", "Zn", "Zn", "Zn", "Zn", "Zn", "Zn", "Zn", "Zn", "Zn", "Zn", "Zn", "Zn", "Zn", "Zn", "Zn", "Zn", "Zn", "Zn", "Zn", "Zn"], "positions_A": [[3.898, 6.309, 21.499], [3.91, 8.491, 23.025], [5.788, 7.4, 19.907], [2.013, 9.572, 21.507], [2.029, 11.737, 23.056], [3.88, 10.666, 19.91], [0.153, 12.827, 21.514], [0.159, 15.005, 23.042], [2.034, 13.908, 19.919], [7.676, 6.32, 21.495], [7.651, 8.5, 23.021], [9.557, 7.419, 19.917], [5.776, 9.585, 21.482], [5.778, 11.735, 23.042], [7.66, 10.684, 19.91], [3.9, 12.839, 21.512], [3.901, 14.999, 23.063], [5.776, 13.919, 19.931], [11.416, 6.322, 21.52], [11.408, 8.496, 23.06], [13.283, 7.394, 19.919], [9.547, 9.586, 21.504], [9.533, 11.748, 23.055], [11.413, 10.666, 19.92], [7.655, 12.843, 21.515], [7.665, 15.001, 23.067], [9.539, 13.902, 19.922], [-3.27, 8.723, 16.749], [-2.975, 6.16, 16.771], [-0.898, 7.7, 17.044], [1.189, 9.244, 16.787], [-0.59, 5.138, 16.886], [1.488, 6.682, 17.037], [3.567, 8.221, 16.756], [-0.293, 2.558, 16.777], [1.783, 4.101, 16.8], [3.855, 5.658, 16.798], [5.926, 7.193, 17.2], [0.005, -0.004, 16.742], [2.069, 1.527, 17.166], [4.144, 3.078, 16.908], [6.219, 4.63, 16.796], [4.44, 0.512, 16.821], [6.53, 2.051, 16.846], [8.597, 3.592, 16.925], [8.907, 1.021, 17.153], [-1.778, 8.899, 14.369], [-1.482, 6.332, 14.369], [0.593, 7.872, 14.369], [2.668, 9.412, 14.369], [0.889, 5.305, 14.369], [2.964, 6.845, 14.369], [5.039, 8.385, 14.369], [1.186, 2.738, 14.369], [3.26, 4.278, 14.369], [5.335, 5.818, 14.369], [-3.853, 7.359, 14.369], [1.482, 0.171, 14.369], [3.557, 1.711, 14.369], [5.632, 3.252, 14.369], [7.706, 4.792, 14.369], [5.928, 0.684, 14.369], [8.003, 2.225, 14.369], [-1.186, 3.765, 14.369], [10.374, 1.198, 14.369], [-3.26, 8.728, 11.982], [-2.964, 6.161, 11.982], [-0.889, 7.701, 11.982], [1.186, 9.241, 11.982], [-0.593, 5.134, 11.982], [1.482, 6.674, 11.982], [3.557, 8.214, 11.982], [-0.296, 2.567, 11.982], [1.778, 4.107, 11.982], [3.853, 5.647, 11.982], [5.928, 7.188, 11.982], [0.0, 0.0, 11.982], [2.075, 1.54, 11.982], [4.15, 3.08, 11.982], [6.224, 4.62, 11.982], [4.446, 0.513, 11.982], [6.521, 2.054, 11.982], [8.596, 3.594, 11.982], [8.892, 1.027, 11.982], [-1.778, 8.899, 9.617], [-1.482, 6.332, 9.617], [0.593, 7.872, 9.617], [2.668, 9.412, 9.617], [0.889, 5.305, 9.617], [2.964, 6.845, 9.617], [5.039, 8.385, 9.617], [1.186, 2.738, 9.617], [3.26, 4.278, 9.617], [5.335, 5.818, 9.617], [-3.853, 7.359, 9.617], [1.482, 0.171, 9.617], [3.557, 1.711, 9.617], [5.632, 3.252, 9.617], [7.706, 4.792, 9.617], [5.928, 0.684, 9.617], [8.003, 2.225, 9.617], [-1.186, 3.765, 9.617], [10.374, 1.198, 9.617], [-3.26, 8.728, 7.171], [-2.964, 6.161, 7.171], [-0.889, 7.701, 7.171], [1.186, 9.241, 7.171], [-0.593, 5.134, 7.171], [1.482, 6.674, 7.171], [3.557, 8.214, 7.171], [-0.296, 2.567, 7.171], [1.778, 4.107, 7.171], [3.853, 5.647, 7.171], [5.928, 7.188, 7.171], [0.0, 0.0, 7.171], [2.075, 1.54, 7.171], [4.15, 3.08, 7.171], [6.224, 4.62, 7.171], [4.446, 0.513, 7.171], [6.521, 2.054, 7.171], [8.596, 3.594, 7.171], [8.892, 1.027, 7.171]]}}], "notes_on_the_results": {"known_limit": "For monolayer HfSe₂ on Zn(0001), the barriers depend on where in the sheet its HSE06 edges are lined up. If r²SCAN+rVV10's potential is read at the face that is away from the contact, in place of the innermost atoms, the electron barrier is about 0.10 eV lower, and the hole barrier as much higher, which is 9% of the sheet's gap. Which reading is the better is untested here, so that is an uncertainty, and not a correction. Both come from the same runs of our DFT code, and differ because the contact doesn't shift the potential evenly through the sheet.", "notes": ["in the slab's own method the sheet's conduction edge lies at +0.04 eV from the Fermi level, so with 0.1 eV of smearing electrons enter that band and hold the Fermi level there; the electron barrier uses HSE06's edge with its spin–orbit shift, which lies at +0.17 eV from that one"]}, "run_times": ["starting structure from the learned potential PET-MAD, 2 runs (103 to 122 atoms): 45 to 59 s each on 16 vCPUs (AMD EPYC).", "r²SCAN+rVV10 relaxation in our DFT code, 2 runs (103 to 122 atoms): 382 to 698 s each on 60 vCPUs (AMD EPYC).", "r²SCAN+rVV10 single point in our DFT code, 2 runs (103 to 122 atoms): 270 to 281 s each on 60 vCPUs (AMD EPYC).", "r²SCAN+rVV10 single points on the whole and its two parts in our DFT code, 2 runs (103 to 122 atoms): 158 to 251 s each on 60 vCPUs (AMD EPYC)."]}